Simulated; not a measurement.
{"formula": "LaCu", "space_group": "Pnma", "property": "surface energy and work function", "of": {"face": "(0 0 1)", "termination": "LaCu, with LaCu at 1.73 Å beneath it as cut"}, "method": {"name": "r²SCAN on a slab", "program": "dft", "known_error": "In our r²SCAN tests, work functions were 0.2 eV too low on average and up to 0.7 (37 faces of 16 crystals), and five elements' mean surface energies within 21% of measurement; compounds' are untested."}, "notes": ["The surface stress is rough: in our test on one face of a metal, it went from 0.8 to 1.9 N/m with the mesh and the thickness.", "The cut breaks 16.9 La–Cu (2.93 to 3.00 Å), 16.9 La–La (3.69 to 3.79 Å) and 5.6 Cu–Cu (2.59 Å) bonds per nm², for the two new faces together.", "The slab is bare and stoichiometric. A learned potential (PET-OMat) chose its cut and starting positions, from which r²SCAN relaxed it. A reconstruction may have been missed, and no other thickness was tried."], "structure": {"cell": {"a": 7.668, "b": 4.617, "c": 5.555}, "sites": [["La", "4c", 0.1748, 0.25, 0.0933], ["Cu", "4c", 0.0319, 0.25, 0.5961]], "relaxed_in": "r²SCAN", "starting_structure": "a calculated one from the Materials Project", "slab": {"atoms": 24, "thickness_A": 16.7, "surface_cell": {"a": 4.62, "b": 7.67, "gamma": 90.0}}}, "values": {"surface_energy_J_per_m2": 1.04, "work_function_eV": 2.74, "tensile_surface_stress_averaged_over_directions_N_per_m": 1.2, "outer_atoms_move_out_from_slab_middle_A": {"La": -0.14, "Cu": -0.28}}, "ground_state": {"method": "r²SCAN", "program": "dft", "energy_above_hull_meV_per_atom": 0, "magnetic_order": "none"}, "notes_on_the_results": {"notes": ["Another cut of this face gives 1.03 J/m²."]}, "run_times": {"this_property": ["The learned potential PET-OMat, first guess at the structure, which DFT may not use (8 atoms): 10 s on 4 vCPUs (AMD EPYC).", "The learned potential PET-OMat, screening and relaxations of candidate slabs, 4 runs (at most 112 atoms): from 38 s (1 face) to 2.2 min (14 faces) on 16 vCPUs, summing to 4.3 min.", "r²SCAN relaxation in a fixed cell, 4 runs (cell with vacuum): from 45 s (24 atoms, 40 k-points, 6 steps) to 99 s (24 atoms, 40 k-points, 8 steps) on 16 vCPUs (AMD EPYC), summing to 4.6 min.", "r²SCAN single point, 7 runs: from 18 s (8 atoms, 1,080 k-points) to 87 s (24 atoms, 96 k-points, cell with vacuum) on 16 vCPUs (AMD EPYC), summing to 5.9 min.", "Together these used 4.0 vCPU-hours.", "These runs were for 4 cuts of its faces together."]}}